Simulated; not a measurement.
{"formula": "Pb2CrF7", "space_group": "P2_1/c", "property": "band gap", "method": {"name": "HSE06, without phonons or spin–orbit coupling, but for the values that name the coupling", "program": "dft", "known_error": "In our tests on 44 magnetic insulators of 3d metals, HSE06 missed the measured gap, mostly an edge of absorption, by 0.7 eV on average, and was usually too wide."}, "notes": ["Excitations within a partly filled d shell can absorb light far below this gap.", "That is with the moments along c, and is only an estimate, since a magnet's band edges may be other states in the two methods.", "Coordinates of k are in the reciprocal axes of the conventional cell.", "The remaining notes are on the crystal's structure and ground state.", "r²SCAN+U can choose the wrong magnetic order, or give one to a crystal that really has none."], "caution": "The crystal's structure or ground state is in some doubt; see the notes after the results.", "structure": {"cell": {"a": 5.47, "b": 11.262, "c": 9.47, "beta": 91.2}, "sites": [["Pb", "4e", 0.2181, 0.1896, 0.0558], ["Pb", "4e", 0.241, 0.5606, 0.1376], ["Cr", "4e", 0.3008, 0.6329, 0.7055], ["F", "4e", 0.04, 0.7403, 0.7566], ["F", "4e", 0.0862, 0.0022, 0.1964], ["F", "4e", 0.1178, 0.1125, 0.505], ["F", "4e", 0.2103, 0.674, 0.5161], ["F", "4e", 0.4029, 0.5952, 0.8948], ["F", "4e", 0.4421, 0.0352, 0.8565], ["F", "4e", 0.471, 0.2368, 0.288]], "relaxed_in": "r²SCAN+U (U = 1 eV on Cr)", "starting_structure": "a measured one from the Crystallography Open Database"}, "values": {"band_gap_eV": 5.08, "gap_type": "direct", "valence_top_at": "zone-boundary point k = (0.5, 0, 0)", "conduction_bottom_at": "zone-boundary point k = (0.5, 0, 0)", "least_direct_gap_eV": 5.08, "band_gap_with_spin_orbit_eV": 4.88, "sizes_of_the_largest_moments_within_atomic_spheres_μB": {"Cr": 2.41}}, "ground_state": {"method": "r²SCAN+U", "program": "dft", "energy_above_hull_meV_per_atom": 0, "band_gap_eV": 3.61, "band_gap_with_spin_orbit_eV": 3.41, "magnetic_order": "ferromagnetic", "kind_of_order_is_decided_in_this_method": false}, "notes_on_the_results": {"notes": ["Both edges belong to the majority spin.", "The gap with spin–orbit coupling is HSE06's, less the 0.20 eV that the coupling takes from the gap in r²SCAN+U on this structure.", "The remaining notes are on the crystal's structure and ground state.", "The magnetic order is undecided, since the lowest states are too close to rank with confidence.", "The gap depends on the order: in r²SCAN+U and on the same k-points, another state, with opposed spins and no net moment, has a gap that is 0.18 eV wider.", "The ground state's band edges weren't searched for again with spin–orbit coupling, so its gap with that may be too wide."]}, "run_times": {"this_property": ["HSE06 single point with band energies (40 atoms, 8 k-points, bands at 4 k-points, spin-polarised): 80 s on 16 vCPUs (AMD EPYC)."]}}